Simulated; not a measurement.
{"formula": "Na5Ce2F12", "space_group": "C2/m", "property": "relaxed structure and formation energy", "method": {"name": "r²SCAN+U (U = 1 eV on Ce)", "program": "dft", "known_error": "On oxides and halides of Ce and uranium in our tests, it missed measured formation enthalpies by 0.04 eV per atom on average."}, "notes": ["A learned potential took the relaxation's first steps, and DFT finished it. No distortion of lower symmetry was looked for, except any that an order of spins or orbitals brings, so the crystal may be unstable against one.", "The hull is built from a list of measured and predicted phases of these elements, in the same method. Most of those were relaxed by a learned potential and then loosely by DFT, which in a few left the potential's cell as it was.", "The energies of the metals with a U, and of O₂, F₂ and Cl₂, each have a shift that is fitted to measured formation enthalpies.", "In our tests on fluorides of Cr and Co, the method favoured the metal's higher valence by about 0.2 eV per metal atom, which bears on the energy above the hull.", "A label such as Na1 counts that element's sites, in the structure's order.", "The formation energy is relative to bcc Na, Ce's fitted energy and F₂'s fitted energy.", "Our list of phases has no other structure of this formula, so none was compared.", "The electrons with a U may settle in several states, and this is the lowest that a search found in this cell. The moment on Ce is the spin alone, without the orbital moment, which opposes the spin and is usually larger.", "r²SCAN+U can choose the wrong magnetic order, or give one to a crystal that really has none."], "caution": "Some of these results are doubtful; see the notes after them.", "structure": {"cell": {"a": 12.462, "b": 8.085, "c": 5.77, "beta": 116.34}, "sites": [["Na", "2a", 0, 0, 0], ["Na", "4i", 0.2374, 0, 0.2901], ["Na", "4i", 0.2898, 0, 0.8323], ["Ce", "4h", 0, 0.2529, 0.5], ["F", "4i", 0.0945, 0, 0.4354], ["F", "4i", 0.4097, 0, 0.2561], ["F", "8j", 0.1275, 0.1659, 0.9043], ["F", "8j", 0.1401, 0.3274, 0.3846]], "relaxed_in": "r²SCAN+U (U = 1 eV on Ce)", "before_relaxation": {"source": "a calculated one from the Alexandria database", "space_group": "C2/m", "cell": {"a": 12.745, "b": 8.169, "c": 5.873, "beta": 116.91}, "sites": [["Na", "2a", 0, 0, 0], ["Na", "4i", 0.2378, 0, 0.2861], ["Na", "4i", 0.2968, 0, 0.8318], ["Ce", "4h", 0, 0.2521, 0.5], ["F", "4i", 0.095, 0, 0.438], ["F", "4i", 0.4106, 0, 0.2565], ["F", "8j", 0.1248, 0.1686, 0.903], ["F", "8j", 0.1385, 0.326, 0.3901]]}}, "values": {"formation_energy_eV_per_atom": -3.532, "energy_above_hull_meV_per_atom": 56, "band_gap_eV": 0.0, "states_at_fermi_level_per_eV_per_atom": 0.56, "unenhanced_sommerfeld_coefficient_mJ_per_K2_per_mol_of_atoms": 1.32, "density_g_per_cm3": 3.97, "volume_Å3_per_atom": 13.71, "magnetic_order": "ferromagnetic", "kind_of_order_is_decided_in_this_method": false, "net_moment_μB_per_formula_unit": 1.0, "dimensions_of_bonding": 3, "is_polar": false, "nearest_neighbours_Å": {"Ce–F": 2.21, "Na–F": 2.23}, "neighbours": {"Na1": "6 F (2 at 2.25 and 4 at 2.32 Å) [NaF₆ octahedron, angles 70 to 110°]", "Na2": "6 F at 2.24 to 2.43 Å [NaF₆ octahedron, angles 67 to 108°; 2 more F at 3.06 Å]", "Na3": "8 F (6 at 2.23 to 2.61 and 2 at 3.05 Å) and 2 Na at 2.90 and 2.99 Å [2 more F at 3.59 Å]", "Ce": "8 F at 2.21 to 2.47 Å [CeF₈ triangular dodecahedron]", "F1": "3 Na (1 at 2.25, 1 at 2.28 and 1 at 2.49 Å) and 2 Ce at 2.47 Å", "F2": "2 Na at 2.23 and 2.24 Å and 2 Ce at 2.41 Å", "F3": "1 Ce at 2.27 Å and 4 Na (3 at 2.32 to 2.61 and 1 at 3.05 Å)", "F4": "1 Ce at 2.21 Å and 2 Na at 2.29 Å"}, "shortest_distances_of_other_pairs_Å": {"Na–Na": 2.68, "Na–Ce": 3.54, "Ce–Ce": 4.0}, "lowest_mixture_of_other_formulas": [{"formula": "Na2CeF6", "space_group": "P321", "share_of_atoms": 0.474, "formation_energy_eV_per_atom": -3.602, "structure_is_from": "the Materials Project"}, {"formula": "NaCeF4", "space_group": "P3", "share_of_atoms": 0.316, "formation_energy_eV_per_atom": -3.984, "structure_is_by_analogy": true}, {"formula": "NaF", "space_group": "Fm-3m", "share_of_atoms": 0.21, "formation_energy_eV_per_atom": -2.962, "structure_is_from": "the Materials Project"}], "energy_above_that_mixture_meV_per_atom": 56}, "notes_on_the_results": {"notes": ["The states at the Fermi level are averaged over about 0.1 eV. Its bands overlap so little that this average may be what gives it most of them, so they and the Sommerfeld coefficient are only rough.", "Through its 6 F, Na1 shares faces with 2 Na, edges with 2 Na and 4 Ce, and corners with 6 Na (Na–F–Na 121 to 147°). Through its 6 F, Na2 shares faces with 3 Na, edges with 2 Ce, and corners with 2 Na (Na–F–Na 96°) and 4 Ce. Through its 8 F, Na3 shares faces with 2 Na, edges with 3 Na and 4 Ce, and corners with 5 Na and 2 Ce. Through its 8 F, Ce shares edges with 8 Na and 2 Ce, and corners with 6 Na.", "The magnetic order is undecided, since the lowest states are too close to rank with confidence.", "Occupations of the f shells' natural orbitals, out of 1 for each spin, with U = 1 eV on Ce: Ce, majority 0.51, 0.05, 0.04 × 2, 0.02 × 3 and minority 0.04 × 2, 0.03, 0.02 × 3, 0.01.", "Any gap is under 0.05 eV, as the valence and conduction bands touch or nearly do.", "The crystal comes out as a metal with its U, which suits insulators: a U favours moments, and an order of charges or orbitals that would open a gap can be missed."]}, "run_times": {"relaxation_and_ground_state": ["The learned potential PET-MAD, first guess at the structure, which DFT may not use (19 atoms): 15 s on 4 vCPUs (Intel Xeon).", "r²SCAN+U single point, 5 runs (19 atoms): from 33 s (24 k-points, spin-polarised, light settings) to 48 s (32 k-points, spin-polarised) on 4 vCPUs (Intel Xeon), summing to 3.5 min.", "r²SCAN+U single point, 18 runs (spin-polarised): from 16 s (19 atoms, 144 k-points, light settings) to 9.7 min (38 atoms, 160 k-points) on 16 vCPUs, summing to 32 min.", "r²SCAN+U search for the lowest filling of the orbitals, 2 runs (19 atoms, 12 k-points, spin-polarised, light settings): 26 s to 2.4 min each on 4 vCPUs (Intel Xeon).", "r²SCAN+U relaxation (19 atoms, 150 k-points, spin-polarised, 7 steps): 3.5 min on 16 vCPUs (Intel Xeon).", "r²SCAN+U single point with band energies, 2 runs (19 atoms, 320 k-points, spin-polarised): 68 s (bands at 17 k-points) and 2.8 min (bands at 222 k-points) on 16 vCPUs (Intel Xeon).", "Together these used 11 vCPU-hours."]}}